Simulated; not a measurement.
{"formula": "LiBr", "space_group": "Fm-3m", "property": "the elastic constants, and the bulk, shear and Young's moduli, in a hybrid", "method": {"name": "small strains in a hybrid, starting from the crystal as relaxed in PBE0", "program": "dft", "run_in": "PBE0", "as_run": ["The DFT code strained the relaxed crystal in PBE0. Its stresses are corrected for a coarse k-mesh by runs of r²SCAN."], "in_general": "The crystal is strained slightly along each independent direction, in the hybrid that relaxed it and its own magnetic order. Each cell's atoms are relaxed on a coarse k-mesh, and r²SCAN's change of stress on a fine one corrects for that, except in a magnetic or correlated insulator, or where a strain nearly closes r²SCAN's gap. The moduli are Hill's means at 0 K. The DFT code relaxes the crystal and each strained cell's atoms, and gives the stresses. Our own scripts combine them and fit the constants."}, "notes": ["The DFT code strained the relaxed crystal in PBE0. Its stresses are corrected for a coarse k-mesh by runs of r²SCAN."], "structure": {"cell": {"a": 5.481}, "sites": [["Li", "4a", 0, 0, 0], ["Br", "4b", 0.5, 0.5, 0.5]], "relaxed_in": "PBE0", "starting_structure": "a measured one from the Crystallography Open Database"}, "values": {"bulk_modulus_in_GPa": 27, "shear_modulus_in_GPa": 17, "Young's_modulus_in_GPa": 43}, "notes_on_the_results": {"notes": ["Elastic constants in GPa (atoms relaxed under strains of about 1%): C₁₁ = 44.6, C₁₂ = 17.8, C₄₄ = 20.5.", "A polycrystal, by Hill's mean: bulk modulus 26.8 GPa, shear modulus 17.3 GPa, Young's modulus 42.6 GPa, Poisson's ratio 0.23.", "Held at the hybrid's lattice and not its own, and with its atoms relaxed, r²SCAN gives a bulk modulus of 27.9 GPa and a shear modulus of 18.5 GPa."]}, "run_times": {"this_calculation": ["r²SCAN relaxation in a fixed cell for the elastic constants, 3 runs (2 atoms, 432 k-points, 1 step): 1 to 2 s each on 4 vCPUs (Intel Xeon), summing to 5 s.", "PBE0 relaxation in a fixed cell for the elastic constants, 2 runs (2 atoms, 4×4×4 k-mesh, 1 step): 2 to 3 s each on 16 vCPUs (AMD EPYC).", "r²SCAN single point for the elastic constants, 4 runs (2 atoms): from 1 s (4×4×4 k-mesh) to 3 s (432 k-points) on 4 vCPUs (Intel Xeon), summing to 6 s.", "Together these used 2.1 vCPU-minutes."]}}